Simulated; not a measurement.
{"formula": "Ba3Zr2MoO9", "space_group": "C2/m", "property": "lattice thermal conductivity", "of": {"temperature_K": 600}, "method": {"name": "the phonons' Boltzmann equation with three-phonon, four-phonon and isotope scattering but none by spins, and wave-like tunnelling between branches, on forces from r²SCAN+U", "program": "The DFT code, phono3py 4.13 and FourPhonon 1.3, with our own scripts for the force constants", "known_error": "Our test against measurement left out runs that failed such a check."}, "notes": ["The crystal is taken as perfectly ordered, and any mixing of its elements on one kind of site, as in a solid solution, would usually lower the conductivity, and greatly if their masses differ widely.", "The forces are those of the antiferromagnetic state that was calculated, at 0 K. Heat that the spins carry is left out, and so is their scattering of phonons. That scattering would lower the lattice's part, above all where the spins are disordered. In our test at 300 K, MnF₂, MnO and MnTe, and NiO and Fe₂O₃ with a U, came out at 0.7 to 1.4 times their measured conductivities, but Cr₂O₃ at 3.4 times.", "An element's sites are numbered in the order in which the structure lists them.", "Wavevectors q are in the reciprocal axes of the conventional cell.", "The remaining notes are on the crystal's structure and ground state.", "The gap in r²SCAN+U may be too narrow, but a U on Mo or W can also open a gap in a crystal that is really a metal.", "r²SCAN+U can choose the wrong magnetic order, or give one to a crystal that really has none.", "With a U, an order of the d orbitals can distort a crystal far more than it really does."], "caution": "Some of these results are doubtful; see the notes after them.", "structure": {"cell": {"a": 10.247, "b": 5.866, "c": 7.218, "beta": 90.68}, "sites": [["Ba", "2a", 0, 0, 0], ["Ba", "4i", 0.3328, 0, 0.6645], ["Zr", "4i", 0.3329, 0, 0.1695], ["Mo", "2c", 0, 0, 0.5], ["O", "2b", 0, 0.5, 0], ["O", "4e", 0.25, 0.25, 0], ["O", "4i", 0.169, 0, 0.3353], ["O", "8j", 0.0794, 0.2444, 0.6632]], "relaxed_in": "r²SCAN+U (U = 2.7 eV on Mo)", "starting_structure": "a calculated one from the Alexandria database"}, "values": {"conductivity_W_per_m_K": null}, "ground_state": {"method": "r²SCAN+U", "program": "dft", "energy_above_hull_meV_per_atom": 1, "magnetic_order": "antiferromagnetic"}, "notes_on_the_results": {"notes": ["Those differ slightly, which adds to the error of any difference between the runs, and can by itself fail a check.", "The conductivity isn't settled, since the fitted force constants miss the harmonic forces by 6.2%, where the limit is 5%. That is a failure of the fit, which in a magnet or a metal can come of the electrons changing their state as the atoms move.", "The fitted force constants miss the cubic forces by 38.8%, where the limit is 25%. That is a failure of the fit, which in a magnet or a metal can come of the electrons changing their state as the atoms move. The solution itself came to 3.06 W/(m K), as a mean over directions. That and the figures below may be far off, and count as no values. The force constants were fitted to the forces in 48 randomly displaced supercells, with Born charges found by perturbation theory with PBEsol+U, on the crystal as relaxed in that, with a U of 4.38 eV on Mo.", "By direction, the solution came to 2.97 W/(m K) along a, 3.20 along b and 3.00 along c, and its principal values are 2.74, 3.20 and 3.24. The lowest lies 43° from a.", "The heat capacity is 2.72 MJ/(m³ K). In displacements as large as classical thermal motion's, the cubic forces are 22% of the harmonic ones. The strongest bonds set that figure, which says little of a loosely held atom. Over all the modes, most of which carry little heat, the phonons' widths are on average 4.9% of their frequencies. Four-phonon collisions make 11% of the scattering of those that carry the heat.", "Half of the heat is carried by phonons below 91 cm⁻¹, and nine tenths below 278, in a spectrum that reaches 797. Half is carried by free paths of over 3.4 nm, in modes that hold 2.5% of the heat capacity. Half is carried by phonons that are faster than 2.9 km/s, and half by those that live longer than 2.0 ps. These medians follow whichever modes still carry the heat, so more scattering can raise them.", "By frequency, in steps of 50 cm⁻¹ from zero, the shares of the heat are 26, 26, 15, 14, 7, 4 and 4%, with 4% above 350. By branch, counted from the lowest at each wavevector, the first 6 carry 14, 13, 21, 1, 1 and 1%, and the other 39 together 48%.", "These are the 8 modes with the largest shares of the heat on this mesh of 490 wavevectors, each with its number of equivalent wavevectors, its frequency, speed and lifetime, and their joint share: branch 3 at q = (0, 0, 1/7), ×2, 43 cm⁻¹, 6.2 km/s, 22 ps, 4.9%; branch 3 at q = (1/5, 0, 0), ×2, 42 cm⁻¹, 6.1 km/s, 16 ps, 3.3%; branch 3 at q = (0, 1/7, 0), ×2, 54 cm⁻¹, 6.1 km/s, 9.5 ps, 2.7%; branch 3 at q = (1/5, 1/7, 0), ×4, 66 cm⁻¹, 5.5 km/s, 6.1 ps, 2.1%; branch 3 at q = (0, 1/7, 1/7), ×4, 66 cm⁻¹, 5.3 km/s, 5.5 ps, 1.8%; branch 1 at q = (0, 1/7, 0), ×2, 28 cm⁻¹, 3.4 km/s, 19 ps, 1.6%; branch 3 at q = (1/5, 0, 1/7), ×2, 60 cm⁻¹, 5.8 km/s, 8.0 ps, 1.4%; branch 2 at q = (0, 1/7, 1/7), ×4, 38 cm⁻¹, 3.3 km/s, 11 ps, 1.4%. The modes nearest Γ also stand for the longer waves that the mesh misses, so their shares, and those of the lowest frequencies, depend on the mesh.", "It would be 10% higher without four-phonon scattering, the same with one isotope of each element, and the same by relaxation times, which treat every collision as resisting the flow. Tunnelling between modes gives 26% of it, or 0.80 W/(m K), which is left out of the shares of the heat above. Our own correction for the longest sound waves, which phono3py's mesh samples poorly, gives 9% of the conductivity. In grains of 100 nm, whose walls scatter every phonon, it is 2.69 W/(m K), or 88% as much. That includes 0.80 W/(m K) of tunnelling, which was calculated again with the walls' scattering added to the modes' widths. Of the heat in those grains, tunnelling aside, half is carried below 130 cm⁻¹ and nine tenths below 294, and the lowest three branches carry 40%. With tunnelling, the conductivity within such a grain is 2.62 W/(m K) along a, 2.86 along b and 2.59 along c. Tunnelling isn't calculated again for the mean values without four-phonon scattering and with one isotope of each element, but is held at 0.80 W/(m K).", "By the fitted force constants, the lowest optical mode at Γ is 92 cm⁻¹, moving the atoms mostly along c, with 95% of its kinetic energy on Ba (66% on Ba1 and 29% on Ba2); and the lowest mode of the waves that double the cell, at q = (0, 0, 1/2), is 60 cm⁻¹, moving the atoms mostly along a, with 63% of its kinetic energy on Ba (37% on Ba1 and 26% on Ba2), 21% on O (10% on O2) and 16% on Zr. A mode can be low because its atoms are heavy, so these shares needn't show which atom is held most loosely.", "At 600 K its phonons are strongly damped. Heat then also shifts their frequencies, which is left out, and can change the value by a third or more.", "A separate calculation of its harmonic spectrum, by frozen waves, found no imaginary mode at its own wavevectors.", "The remaining notes are on the crystal's structure and ground state.", "The crystal's relaxation began in space group P-3m1 with 15 atoms in the primitive cell, and didn't keep that symmetry."]}, "run_times": {"this_property": ["Drawing of randomly displaced supercells: 2 s on 4 vCPUs (AMD EPYC).", "r²SCAN+U single point, 51 runs (spin-polarised): from 45 s (120 atoms, 4 k-points) to 9.7 min (150 atoms, 4 k-points) on 16 vCPUs, summing to 2.7 h.", "r²SCAN+U single point (150 atoms, 6 k-points, spin-polarised): 50 min on 16 vCPUs (AMD EPYC).", "PBEsol+U single point, 2 runs (30 atoms, 24 k-points, spin-polarised): 33 to 38 s each on 4 vCPUs (AMD EPYC).", "PBEsol+U single point, 2 runs (30 atoms, spin-polarised): 18 s (108 k-points) and 24 s (128 k-points) on 16 vCPUs (AMD EPYC).", "PBEsol+U search for the lowest filling of the orbitals (30 atoms, 9 k-points, spin-polarised, light settings): 1.8 min on 4 vCPUs (AMD EPYC).", "PBEsol+U relaxation, 2 runs (30 atoms, spin-polarised): 12 s (45 k-points, 2 steps) and 26 s (24 k-points, 7 steps) on 16 vCPUs (AMD EPYC).", "PBEsol+U single point with band energies, 3 runs (30 atoms, 108 k-points, spin-polarised): from 26 s (bands at 20 k-points) to 47 s (bands at 102 k-points) on 16 vCPUs (AMD EPYC), summing to 1.7 min.", "PBEsol+U DFPT permittivity and Born charges with their ground state (30 atoms, 60 k-points, further k-points of its own for the field's response, spin-polarised): 3.5 min on 16 vCPUs (AMD EPYC).", "phono3py and FourPhonon, phonon Boltzmann transport with three-phonon scattering and randomly sampled four-phonon processes, after a fit of force constants to given forces (15 atoms, 490 three-phonon q-points): 6.2 min on 16 vCPUs (AMD EPYC).", "Together these used 59 vCPU-hours."]}}